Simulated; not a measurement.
{"formula": "Ni2Rh2GeSi", "space_group": "P4mm", "property": "relaxed structure and formation energy", "method": {"name": "r²SCAN", "program": "dft", "known_error": "On alloys and other crystals with few anions or none in our tests, it missed measured formation enthalpies by 0.05 eV per atom and volumes by 1.5% on average. Its competing phases and elements may have used any of our builds. Put on one zero, their energies agreed within 0.13 meV per atom in nine of ten, but about one magnetic run in fifty ended in another state."}, "notes": ["A learned potential took the relaxation's first steps, and DFT finished it. No distortion of lower symmetry was looked for, except any that an order of spins or orbitals brings, so the crystal may be unstable against one.", "The hull is built from a list of measured and predicted phases of these elements, in the same method. Most of those were relaxed by a learned potential and then loosely by DFT, which in a few left the potential's cell as it was.", "In our tests the cohesive energies of 22 transition metals missed by 0.4 eV per atom on average, and a compound carries its elements' errors in proportion.", "The states at the Fermi level are averaged over about 0.1 eV.", "A label such as Rh1 counts that element's sites, in the structure's order."], "values": {"formation_energy_eV_per_atom": -0.54, "energy_above_hull_meV_per_atom": 34, "cohesive_energy_eV_per_atom": 5.33, "band_gap_eV": 0.0, "states_at_fermi_level_per_eV_per_atom": 0.71, "unenhanced_sommerfeld_coefficient_mJ_per_K2_per_mol_of_atoms": 1.68, "density_g_per_cm3": 9.38, "volume_Å3_per_atom": 12.51, "magnetic_order": "none", "dimensions_of_bonding": 3, "is_polar": true, "nearest_neighbours_Å": {"Ni–Si": 2.32, "Rh–Si": 2.34, "Ni–Ge": 2.38, "Rh–Ge": 2.43}, "neighbours": {"Ni": "2 Si at 2.32 Å, 2 Ge at 2.38 Å, 4 Ni at 2.47 Å and 4 Rh (2 at 2.73 and 2 at 2.88 Å) [cuboctahedron]", "Rh1": "1 Ge at 2.43 Å, 4 Si at 2.54 Å, 4 Ni at 2.73 Å and 4 Rh at 3.04 Å", "Rh2": "1 Si at 2.34 Å, 4 Ge at 2.56 Å, 4 Ni at 2.88 Å and 4 Rh at 3.04 Å", "Ge": "4 Ni at 2.38 Å and 5 Rh (1 at 2.43 and 4 at 2.56 Å)", "Si": "4 Ni at 2.32 Å and 5 Rh (1 at 2.34 and 4 at 2.54 Å)"}, "shortest_distances_of_other_pairs_Å": {"Ge–Ge": 3.5, "Si–Si": 3.5, "Ge–Si": 3.89}, "lowest_mixture_of_other_formulas": [{"formula": "NiRhGe", "space_group": "Pnma", "share_of_atoms": 0.5, "formation_energy_eV_per_atom": -0.426, "structure_is_from": "OQMD"}, {"formula": "NiRhSi", "space_group": "Pnma", "share_of_atoms": 0.5, "formation_energy_eV_per_atom": -0.722, "structure_is_by_analogy": true}], "energy_above_that_mixture_meV_per_atom": 34}, "structure": {"cell": {"a": 3.495, "c": 6.142}, "sites": [["Ni", "2c", 0.5, 0, 0], ["Rh", "1a", 0, 0, 0.3405], ["Rh", "1b", 0.5, 0.5, 0.6279], ["Ge", "1a", 0, 0, 0.7366], ["Si", "1b", 0.5, 0.5, 0.2475]], "relaxed_in": "r²SCAN", "before_relaxation": {"source": "a calculated one from the Open Quantum Materials Database", "space_group": "P4mm", "cell": {"a": 3.525, "c": 6.213}, "sites": [["Ni", "2c", 0.5, 0, 0], ["Rh", "1a", 0, 0, 0.3403], ["Rh", "1b", 0.5, 0.5, 0.6271], ["Ge", "1a", 0, 0, 0.7359], ["Si", "1b", 0.5, 0.5, 0.2474]]}}, "notes_on_the_results": {"notes": ["The formation energy is relative to ferromagnetic fcc Ni, fcc Rh, diamond Ge and diamond Si.", "Another structure of this formula, one built by analogy with a form of Mn₂Ni₂GeSi, in space group Pmc2_1, lies 32 meV per atom below the crystal. That structure has a formation energy of −0.572 eV per atom and 12.4 Å³ per atom, and is listed with 12 atoms in its primitive cell. On its own mesh of k-points, that structure's gap is zero in r²SCAN.", "No lower state came from starting with parallel or opposed spins."]}, "run_times": {"relaxation_and_ground_state": ["The learned potential PET-OMat, first guess at the structure, which DFT may not use (6 atoms): 10 s on 4 vCPUs (AMD EPYC).", "r²SCAN single point, 12 runs: from 5 s (6 atoms, 392 k-points, light settings) to 41 s (12 atoms, 200 k-points, spin-polarised, light settings) on 4 vCPUs, summing to 2.9 min.", "r²SCAN relaxation (6 atoms, 486 k-points, 6 steps): 19 s on 4 vCPUs (Intel Xeon).", "r²SCAN single point with band energies (6 atoms, 576 k-points, bands at 270 k-points): 23 s on 4 vCPUs (Intel Xeon).", "Together these used 15 vCPU-minutes."]}}